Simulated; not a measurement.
{"series": "Core levels after adsorption of HexSH on hydroxylated crystalline oxides", "what_changes": "the oxide", "about": "These values are gathered from the members' own records, and the series may have further members that aren't given here. A pair of members is compared in the methods that have both. The methods disagree on it if two put it in opposite orders, each by more than any stated margin, and it's otherwise too close to tell if one is within that margin. Signs are counted likewise. A percentage is null where the mean size is within the margin. Agreement between methods doesn't show that they're right.", "quantities": [{"quantity": "S 2p3/2 binding energy from the clean face's vacuum level, in eV", "methods_and_checks": ["Plane-wave PAW DFT in VASP 6.6.1, as the difference of total energies with and without a core hole, corrected on a surface for the hole's periodic images. Each functional takes the same structure, which r²SCAN+rVV10 in our DFT code relaxed, mostly from a learned potential's proposal. Each element's binding energies are tied to one measured line, so the functionals' agreement on their size shows little, and it's their changes between members that test them. The runs have a frozen core, and on our test molecules r²SCAN's 2p shifts of Al, Si, P and S were on average 6 to 7% larger than all-electron PySCF's, by up to 0.6 eV, and some metals' were off by as large a share or more. A small shift whose initial- and final-state parts nearly cancel can be off by a larger one. A member with unlike atoms of an element gives the sort that its note names. Unless the quantity names an element, that atom can be of another element from one member to the next, as the one that binds comes first. Outside metals each face has its own zero, its vacuum level, so a change of binding energy between faces includes that of their potentials, and spectra wouldn't show it as it stands. Members can differ in their site and coverage, and their own records have the known errors."], "members": [{"member": "hydroxylated α-Al₂O₃(0001), with 15.3 bridging OH per nm²", "note": "2p3/2 of S in HexSH (which has no bond to the surface), bonded to H and C; its sort is unchecked against measurements", "r²SCAN": 167.57, "HSE06": 167.6, "PBEsol": 167.57}, {"member": "α-cristobalite SiO₂(101) with 4.9 single silanols per nm²", "note": "2p3/2 of S in HexSH (which has no bond to the surface), bonded to H and C; its sort is unchecked against measurements", "r²SCAN": 168.79, "HSE06": 168.81, "PBEsol": 168.8}, {"member": "hydroxylated anatase TiO₂(001), with 4.7 terminal OH per nm²", "note": "2p3/2 of S in HexSH, bonded to H and C, and to Ti of the surface; its sort is unchecked against measurements", "r²SCAN": 168.96, "HSE06": 169.04, "PBEsol": 168.92}, {"member": "hydroxylated monoclinic ZrO₂(-111), with 4.5 bridging OH per nm²", "note": "2p3/2 of S in HexSH, bonded to H and C, and to Zr of the surface; its sort is unchecked against measurements", "r²SCAN": 168.28, "HSE06": 168.35, "PBEsol": 168.25}, {"member": "hydroxylated monoclinic HfO₂(-111), with 2.3 terminal OH and 2.3 bridging OH per nm²", "note": "2p3/2 of S in HexSH, bonded to H and C, and to Hf of the surface; its sort is unchecked against measurements", "r²SCAN": 168.27, "HSE06": 168.33, "PBEsol": 168.25}], "agreement": {"margin": 0.1, "all methods": {"on_each_member's_sign": {"agree": 5, "disagree": 0}, "on_each_pair's_order": {"agree": 9, "disagree": 0, "too_close_to_tell": 1}}, "HSE06 against r²SCAN": {"on_each_member's_sign": {"agree": 5, "disagree": 0}, "on_each_pair's_order": {"agree": 9, "disagree": 0, "too_close_to_tell": 1}, "mean_difference": 0.052, "mean_absolute_difference_as_percent_of_the_mean_size": 0.0, "mean_absolute_difference_in_changes_between_members_as_percent_of_their_mean_size": 4.8}, "PBEsol against r²SCAN": {"on_each_member's_sign": {"agree": 5, "disagree": 0}, "on_each_pair's_order": {"agree": 9, "disagree": 0, "too_close_to_tell": 1}, "mean_difference": -0.016, "mean_absolute_difference_as_percent_of_the_mean_size": 0.0, "mean_absolute_difference_in_changes_between_members_as_percent_of_their_mean_size": 3.9}}}, {"quantity": "C 1s binding energy from the clean face's vacuum level, in eV", "methods_and_checks": ["Plane-wave PAW DFT in VASP 6.6.1, as the difference of total energies with and without a core hole, corrected on a surface for the hole's periodic images. Each functional takes the same structure, which r²SCAN+rVV10 in our DFT code relaxed, mostly from a learned potential's proposal. Each element's binding energies are tied to one measured line, so the functionals' agreement on their size shows little, and it's their changes between members that test them. The runs have a frozen core, and on our test molecules r²SCAN's 2p shifts of Al, Si, P and S were on average 6 to 7% larger than all-electron PySCF's, by up to 0.6 eV, and some metals' were off by as large a share or more. A small shift whose initial- and final-state parts nearly cancel can be off by a larger one. A member with unlike atoms of an element gives the sort that its note names. Unless the quantity names an element, that atom can be of another element from one member to the next, as the one that binds comes first. Outside metals each face has its own zero, its vacuum level, so a change of binding energy between faces includes that of their potentials, and spectra wouldn't show it as it stands. Members can differ in their site and coverage, and their own records have the known errors."], "members": [{"member": "hydroxylated α-Al₂O₃(0001), with 15.3 bridging OH per nm²", "note": "1s of C in HexSH (which has no bond to the surface), bonded to 2 H, C and S; its sort is unchecked against measurements", "r²SCAN": 290.04, "HSE06": 290.06, "PBEsol": 290.03}, {"member": "α-cristobalite SiO₂(101) with 4.9 single silanols per nm²", "note": "1s of C in HexSH (which has no bond to the surface), bonded to 2 H, C and S; its sort is unchecked against measurements", "r²SCAN": 290.82, "HSE06": 290.84, "PBEsol": 290.81}, {"member": "hydroxylated anatase TiO₂(001), with 4.7 terminal OH per nm²", "note": "1s of C in HexSH, bonded to 2 H, C and S; its sort is unchecked against measurements", "r²SCAN": 290.91, "HSE06": 290.98, "PBEsol": 290.88}, {"member": "hydroxylated monoclinic ZrO₂(-111), with 4.5 bridging OH per nm²", "note": "1s of C in HexSH, bonded to 2 H, C and S; its sort is unchecked against measurements", "r²SCAN": 290.3, "HSE06": 290.36, "PBEsol": 290.27}, {"member": "hydroxylated monoclinic HfO₂(-111), with 2.3 terminal OH and 2.3 bridging OH per nm²", "note": "1s of C in HexSH, bonded to 2 H, C and S; its sort is unchecked against measurements", "r²SCAN": 290.55, "HSE06": 290.59, "PBEsol": 290.51}], "agreement": {"margin": 0.1, "all methods": {"on_each_member's_sign": {"agree": 5, "disagree": 0}, "on_each_pair's_order": {"agree": 9, "disagree": 0, "too_close_to_tell": 1}}, "HSE06 against r²SCAN": {"on_each_member's_sign": {"agree": 5, "disagree": 0}, "on_each_pair's_order": {"agree": 9, "disagree": 0, "too_close_to_tell": 1}, "mean_difference": 0.042, "mean_absolute_difference_as_percent_of_the_mean_size": 0.0, "mean_absolute_difference_in_changes_between_members_as_percent_of_their_mean_size": 6.2}, "PBEsol against r²SCAN": {"on_each_member's_sign": {"agree": 5, "disagree": 0}, "on_each_pair's_order": {"agree": 9, "disagree": 0, "too_close_to_tell": 1}, "mean_difference": -0.024, "mean_absolute_difference_as_percent_of_the_mean_size": 0.0, "mean_absolute_difference_in_changes_between_members_as_percent_of_their_mean_size": 3.5}}}, {"quantity": "shift from the substrate's own line, of a surface atom that the species has changed, in eV", "methods_and_checks": ["Plane-wave PAW DFT in VASP 6.6.1, as the difference of total energies with and without a core hole, corrected on a surface for the hole's periodic images. Each functional takes the same structure, which r²SCAN+rVV10 in our DFT code relaxed, mostly from a learned potential's proposal. Each element's binding energies are tied to one measured line, so the functionals' agreement on their size shows little, and it's their changes between members that test them. The runs have a frozen core, and on our test molecules r²SCAN's 2p shifts of Al, Si, P and S were on average 6 to 7% larger than all-electron PySCF's, by up to 0.6 eV, and some metals' were off by as large a share or more. A small shift whose initial- and final-state parts nearly cancel can be off by a larger one. A member with unlike atoms of an element gives the sort that its note names. Unless the quantity names an element, that atom can be of another element from one member to the next, as the one that binds comes first. Outside metals each face has its own zero, its vacuum level, so a change of binding energy between faces includes that of their potentials, and spectra wouldn't show it as it stands. Members can differ in their site and coverage, and their own records have the known errors."], "members": [{"member": "hydroxylated anatase TiO₂(001), with 4.7 terminal OH per nm²", "note": "2p3/2 of surface Ti bonded to 5 O, and to S of the species; its sort is unchecked against measurements", "r²SCAN": -0.18, "HSE06": -0.26, "PBEsol": -0.14}, {"member": "hydroxylated monoclinic ZrO₂(-111), with 4.5 bridging OH per nm²", "note": "3d5/2 of surface Zr bonded to 6 O, and to S of the species; its sort is unchecked against measurements", "r²SCAN": -0.29, "HSE06": -0.29, "PBEsol": -0.27}, {"member": "hydroxylated monoclinic HfO₂(-111), with 2.3 terminal OH and 2.3 bridging OH per nm²", "note": "4f7/2 of surface Hf bonded to 6 O, and to S of the species; its sort is unchecked against measurements", "r²SCAN": 0.07, "HSE06": 0.09, "PBEsol": 0.06}], "agreement": {"margin": 0.1, "all methods": {"on_each_member's_sign": {"agree": 2, "disagree": 0, "too_close_to_tell": 1}, "on_each_pair's_order": {"agree": 2, "disagree": 0, "too_close_to_tell": 1}}, "HSE06 against r²SCAN": {"on_each_member's_sign": {"agree": 2, "disagree": 0, "too_close_to_tell": 1}, "on_each_pair's_order": {"agree": 2, "disagree": 0, "too_close_to_tell": 1}, "mean_difference": -0.02, "mean_absolute_difference_as_percent_of_the_mean_size": 18.5, "mean_absolute_difference_in_changes_between_members_as_percent_of_their_mean_size": 27.8}, "PBEsol against r²SCAN": {"on_each_member's_sign": {"agree": 2, "disagree": 0, "too_close_to_tell": 1}, "on_each_pair's_order": {"agree": 3, "disagree": 0}, "mean_difference": 0.0167, "mean_absolute_difference_as_percent_of_the_mean_size": 13.0, "mean_absolute_difference_in_changes_between_members_as_percent_of_their_mean_size": 13.9}}}]}